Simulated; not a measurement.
{"formula": "Cr2P3TeO12", "space_group": "Cc", "property": "effective masses", "method": {"name": "r²SCAN+U without spin–orbit coupling or phonons, as the bare bands' conductivity masses, averaged over each edge's carriers at 300 K", "program": "The DFT code and BoltzTraP2 26.3.1"}, "notes": ["A carrier's mass is the harmonic mean over directions.", "The distance to the next band is the least at one k-point, among the states within 0.1 eV of the edge.", "A density-of-states mass is that of one band with both spins which would hold as many carriers.", "Spin–orbit coupling on its heavy atoms can change the masses markedly.", "The moments are held in their order, which a real crystal may have lost at 300 K. Another order, even of nearly the same energy, can halve or double a heavy mass.", "These masses can depend strongly on the U, and with the same U two codes differed by a quarter in one of our tests. Real carriers in such a crystal may hop as small polarons, which are left out.", "Coordinates of k are in the reciprocal axes of the conventional cell.", "The remaining notes are on the crystal's structure and ground state.", "In our tests on oxides, the gap in r²SCAN with a U missed measured ones by 0.5 eV on average, and was about as often too wide as too narrow.", "With spin–orbit coupling a gap in r²SCAN+U is usually too narrow, so it needn't be nearer the real one than the gap without.", "r²SCAN+U can choose the wrong magnetic order, or give one to a crystal that really has none."], "caution": "Some of these results are doubtful; see the notes after them.", "structure": {"cell": {"a": 14.691, "b": 8.459, "c": 8.726, "beta": 122.79}, "sites": [["Cr", "4a", 0, 0.2469, 0], ["Cr", "4a", 0.2047, 0.2514, 0.6169], ["P", "4a", 0.1018, 0.4592, 0.8013], ["P", "4a", 0.2405, 0.115, 0.2896], ["P", "4a", 0.462, 0.3851, 0.8219], ["Te", "4a", 0.3608, 0.2348, 0.0747], ["O", "4a", 0.0128, 0.3423, 0.7962], ["O", "4a", 0.0342, 0.45, 0.1254], ["O", "4a", 0.0578, 0.181, 0.4963], ["O", "4a", 0.1476, 0.188, 0.1171], ["O", "4a", 0.1589, 0.45, 0.4772], ["O", "4a", 0.187, 0.3486, 0.8066], ["O", "4a", 0.2472, 0.1523, 0.4637], ["O", "4a", 0.2489, 0.0628, 0.7742], ["O", "4a", 0.3438, 0.1921, 0.3013], ["O", "4a", 0.3613, 0.3076, 0.8077], ["O", "4a", 0.4548, 0.4344, 0.3367], ["O", "4a", 0.4607, 0.3551, 0.6499]], "relaxed_in": "r²SCAN+U (U = 1 eV on Cr)", "starting_structure": "a calculated one from the Materials Project"}, "values": {"electron_mass_mₑ": 7.2, "electron_masses_by_direction_mₑ": {"at 9° from the normal to the ab plane": 4.2, "along b": 11, "at 9° from a": 12}, "electron_density_of_states_mass_mₑ": 3.6, "effective_density_of_conduction_states_at_300_K_per_cm3": 1.7e+20, "conduction_bottom_at": "Γ", "distance_to_the_next_conduction_band_of_its_spin_eV": 0.01, "distance_to_the_conduction_bottom_of_the_other_spin_eV": 0.06, "hole_mass_mₑ": 14, "hole_masses_by_direction_mₑ": {"at 13° from the normal to the ab plane": 7.7, "along b": 23, "at 13° from a": 30}, "hole_density_of_states_mass_mₑ": 10, "effective_density_of_valence_states_at_300_K_per_cm3": 8.4e+20, "valence_top_at": "zone-boundary point k = (1, 0, 0)", "distance_to_the_next_valence_band_of_its_spin_eV": 0.0, "distance_to_the_valence_top_of_the_other_spin_eV": 0.71}, "ground_state": {"method": "r²SCAN+U", "program": "dft", "energy_above_hull_meV_per_atom": 94, "magnetic_order": "ferrimagnetic"}, "notes_on_the_results": {"notes": ["The remaining notes are on the crystal's structure and ground state.", "The crystal's relaxation began in space group R-3c with 36 atoms in the primitive cell, and didn't keep that symmetry.", "The ground state's band edges weren't searched for again with spin–orbit coupling, so its gap with that may be too wide."], "on_the_method": {"known_error": "We have no test on magnets or on bands as narrow as its electrons' and holes', whose masses depend strongly on the functional and the U, and whose real carriers often hop as small polarons."}}, "run_times": {"this_property": ["r²SCAN+U single point with band energies, 6 runs (36 atoms, 100 k-points, spin-polarised): from 42 s (bands at 1 k-point) to 6.7 min (bands at 320 k-points) on 16 vCPUs, summing to 20 min.", "BoltzTraP2, band interpolation and Boltzmann transport (36 atoms, 8 bands, 273 irreducible k-points): 4 s on 4 vCPUs (Intel Xeon).", "Together these used 5.3 vCPU-hours."]}}